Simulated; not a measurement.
{"formula": "Sr3Co3N5", "space_group": "P-1", "property": "magnetic ground state among collinear orders", "method": {"name": "r²SCAN", "program": "dft", "known_error": "On metals of V to Ni other than oxides and halides in our tests, it told rightly whether a magnet has a net moment or is an antiferromagnet in 82 of 96, made strong magnets' net moments 14% too large on average, and gave moments to 13 of 22 that have no magnetic order. Its competing phases and elements may have used any of our builds. Put on one zero, their energies agreed within 0.13 meV per atom in nine of ten, but about one magnetic run in fifty ended in another state."}, "notes": ["The moments are spins alone, and a site's is that within a sphere whose radius is about 0.4 of its atom's shortest bond.", "A label such as Co1 counts that element's sites, in the structure's order.", "Plain r²SCAN's moments in the antiferromagnetic metals that we tested were about right where the measured ones are large, but 1 to 2 μB too high where those are about 2 μB or less. Plain r²SCAN also gives moments, small or large, to many metals that have no magnetic order.", "r²SCAN puts the magnetic metals Cr, Fe and Co too low in energy beside many of their compounds, so this crystal's energy above the hull may be too high."], "caution": "Some of these results are doubtful; see the notes after them.", "structure": {"cell": {"a": 5.66, "b": 7.176, "c": 8.559, "alpha": 108.55, "beta": 103.98, "gamma": 94.59}, "sites": [["Sr", "2i", 0.1697, 0.3638, 0.3728], ["Sr", "2i", 0.1541, 0.1782, 0.7046], ["Sr", "2i", 0.3126, 0.9135, 0.109], ["Co", "2i", 0.1901, 0.4584, 0.0706], ["Co", "2i", 0.41, 0.8207, 0.4732], ["Co", "2i", 0.3954, 0.6152, 0.7933], ["N", "2i", 0.1353, 0.5566, 0.8829], ["N", "2i", 0.3126, 0.2142, 0.0214], ["N", "2i", 0.2589, 0.0312, 0.4116], ["N", "2i", 0.2971, 0.7166, 0.618], ["N", "2i", 0.4303, 0.6163, 0.2775]], "relaxed_in": "r²SCAN", "starting_structure": "a calculated one from the Materials Project"}, "values": {"magnetic_order": "antiferromagnetic", "kind_of_order_is_decided_in_this_method": true, "net_moment_μB_per_formula_unit": 0.0, "site_moments_μB": {"Co1": [2.04, -2.04], "Co2": [2.11, -2.11], "Co3": [2.07, -2.07], "N1": [0.08, -0.08], "N2": [0.32, -0.32], "N3": [0.34, -0.34], "N5": [0.07, -0.07]}, "list_of_orders": [{"order": "the ground state's order (spins opposed in none of the Co2–Co2 pairs at 2.47 Å, none of the Co1–Co3 pairs at 2.50 Å, all at 3.37 Å, all of the Co1–Co2 pairs at 3.47 Å, all of the Co2–Co3 pairs at 3.57 Å and all at 3.75 Å)", "energy_meV_per_magnetic_atom": -89}, {"order": "spins opposed in all of the Co2–Co2 pairs at 2.47 Å, none of the Co1–Co3 pairs at 2.50 Å, all at 3.37 Å, all of the Co1–Co2 pairs at 3.47 Å, all of the Co2–Co3 pairs at 3.57 Å and all at 3.75 Å", "energy_meV_per_magnetic_atom": -83}, {"order": "spins opposed in all of the Co2–Co2 pairs at 2.47 Å, all of the Co1–Co3 pairs at 2.50 Å, all at 3.37 Å, all of the Co1–Co2 pairs at 3.47 Å, all of the Co2–Co3 pairs at 3.57 Å and none at 3.75 Å", "energy_meV_per_magnetic_atom": -53}, {"order": "spins opposed in none of the Co2–Co2 pairs at 2.47 Å, all of the Co1–Co3 pairs at 2.50 Å, all at 3.37 Å, all of the Co1–Co2 pairs at 3.47 Å, none of the Co2–Co3 pairs at 3.57 Å and none at 3.75 Å", "energy_meV_per_magnetic_atom": 0}]}, "ground_state": {"method": "r²SCAN", "program": "dft", "energy_above_hull_meV_per_atom": 82}, "notes_on_the_results": {"notes": ["By their coarse meshes of k-points, the list's energies can be several meV off.", "The crystal's relaxation moved far from the starting structure.", "Spins are parallel out to 2.54 Å, and opposed in all of the Co1–Co3 pairs at 3.33 Å and in all of the Co1–Co2 pairs at 3.45 Å. The pairs that N bridges at over 140° are Co–N–Co at 3.51 to 3.82 Å (142 to 161°), all opposed.", "This is the lowest state found from 49 collinear starts. The list's distances and energies, per Co, are from rougher runs with fewer k-points, on the structure relaxed from parallel spins. With the two compared states relaxed and with the full k-points, this state lies 120 meV per Co below the state that parallel spins led to. Some spins of a parallel start turned over by themselves, so there is no relaxed parallel state to compare with. The list leaves out further states, from −48 up.", "Without a U, r²SCAN may turn an insulating nitride with moments into a metal: in our tests HSE06 opened a gap of over 0.3 eV in 12 of 40 such metals."]}}